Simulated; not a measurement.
{"material": "amorphous Si₅₇Ca₂₂Al₂₁ oxynitride with 21% N", "nominal_atomic_percent": {"Al": 8.35, "Ca": 8.74, "N": 12.65, "O": 47.6, "Si": 22.66}, "how_its_cells_were_made": "The learned potential PET-MAD-S 1.6 cooled 6 melts of about 100 atoms (starting temperature 3900 to 4200 K) at 85 to 93 K/ps, with its pressure corrected to DFT's, to 45% of their starting temperature, and then to 300 K in a few ps. VASP, in r²SCAN+rVV10 without spin, then relaxed each glass's atoms and volume at 0 K. Springs kept the hot anions from pairing. So fast a quench leaves more disorder than a real glass has, and the composition may really crystallise or unmix.", "cell": "Number 3 of 6. One cell's values scatter about the glass's.", "atoms_in_the_cell": {"Al": 9, "Ca": 8, "N": 13, "O": 48, "Si": 23}, "structure": {"method": "A learned potential's quench, last relaxed in r²SCAN+rVV10 by our DFT code.", "cubic_cell_side_angstrom": 10.711, "positions_angstrom": {"Al": [[6.43, 0.35, 7.11], [4.5, 9.89, 10.13], [5.67, 3.12, 8.88], [2.9, 4.13, 9.98], [0.36, 5.8, 2.74], [7.19, 6.02, 8.76], [9.44, 2.6, 2.52], [4.77, 4.13, 4.78], [7.92, 4.68, 3.65]], "Ca": [[1.43, 7.85, 9.46], [5.12, 2.99, 1.88], [10.27, 6.53, 5.87], [6.15, 7.04, 1.6], [7.02, 7.63, 5.72], [2.22, 7.97, 3.67], [7.64, 1.17, 10.07], [0.59, 1.08, 9.26]], "N": [[1.27, 2.92, 5.45], [2.07, 9.98, 2.37], [0.67, 10.55, 5.53], [1.62, 3.83, 2.66], [6.49, 4.74, 4.99], [4.53, 10.53, 3.71], [8.14, 3.0, 6.34], [6.73, 0.77, 5.31], [9.83, 4.05, 3.64], [2.18, 1.56, 7.26], [0.26, 1.54, 1.94], [3.02, 9.6, 6.81], [8.2, 5.32, 10.18]], "O": [[4.5, 10.61, 1.0], [10.12, 10.05, 3.06], [4.57, 0.97, 6.4], [5.67, 6.41, 9.77], [10.61, 7.45, 3.22], [9.92, 5.51, 1.48], [8.61, 2.87, 1.0], [8.59, 8.29, 1.8], [6.41, 4.46, 7.94], [8.58, 9.59, 10.19], [3.73, 8.31, 9.9], [0.27, 5.04, 9.9], [0.76, 9.59, 8.13], [8.33, 6.51, 3.91], [6.29, 1.61, 8.34], [6.64, 8.52, 3.63], [0.05, 9.75, 0.65], [4.34, 7.21, 7.58], [7.62, 7.72, 8.48], [1.15, 8.03, 5.74], [10.07, 4.26, 7.47], [9.15, 2.39, 9.1], [4.01, 3.23, 9.06], [3.62, 4.44, 0.93], [10.05, 7.42, 10.44], [9.3, 1.03, 4.76], [3.75, 3.94, 6.18], [7.05, 4.77, 1.97], [4.86, 2.45, 4.14], [10.31, 1.59, 7.16], [8.03, 5.86, 6.92], [9.06, 8.84, 4.82], [3.1, 1.73, 2.05], [1.75, 2.82, 10.7], [6.19, 9.65, 9.8], [0.58, 6.53, 7.83], [7.89, 10.34, 7.88], [4.36, 8.05, 2.5], [1.07, 5.49, 4.5], [6.39, 3.25, 10.57], [2.0, 6.31, 2.09], [4.1, 4.94, 3.36], [4.5, 8.06, 5.09], [7.78, 2.61, 3.51], [3.77, 0.27, 9.0], [1.82, 4.08, 8.05], [2.99, 5.91, 9.52], [5.7, 9.36, 6.95]], "Si": [[5.14, 1.0, 4.8], [9.06, 7.88, 3.36], [9.75, 5.79, 10.66], [2.89, 4.97, 2.29], [1.33, 9.33, 6.63], [4.32, 8.56, 6.65], [3.51, 0.1, 2.27], [9.95, 10.26, 4.65], [2.45, 3.23, 6.76], [0.58, 10.57, 2.04], [0.85, 1.41, 6.14], [7.64, 4.1, 0.54], [0.73, 3.92, 4.19], [3.42, 0.43, 7.45], [5.08, 8.86, 3.68], [7.91, 1.89, 4.99], [0.52, 5.03, 8.29], [7.5, 9.22, 8.96], [9.32, 2.8, 7.57], [4.23, 6.9, 9.22], [9.49, 8.75, 0.5], [7.24, 4.48, 6.47], [1.67, 2.48, 1.59]]}}, "density": {"method": "The volume that VASP's r²SCAN+rVV10 gave after the learned potential's quench.", "known_error": "It was 4% from the measured density (root mean square) in 45 oxide glasses and dense films.", "g_per_cm3": 2.92}, "thermal_conductivity": {"method": "Calculated by the harmonic theory of Allen and Feldman, in r²SCAN+rVV10 without spin, by our plane-wave PAW DFT code. That relaxed the cell's atoms again at its volume, to 0.003 eV/Å, and found its force constants by perturbation theory, at 500 eV and Γ. They were interpolated to 4×4×4 wavevectors, with the long-ranged forces of the Born charges. A mode's diffusivity sums its couplings to the others by the heat flux, and we gave that sum's delta function a Gaussian's standard deviation of 1.4 meV, which is four spacings of the lower half of the modes. The modes have Bose–Einstein statistics, and the structure is frozen at every temperature. Anharmonicity, the long free paths of sound waves, any electrons' heat and a film's interfaces are left out.", "known_error": "It usually reads low, and it failed its check on films. For about 55 bulk oxide glasses at room temperature, it gave a median 0.8 of the measured value, and 0.65 to 1.1 for eight in ten. About a quarter of those were measured as diffusivities, which we multiplied by our own heat capacities. For 19 oxide and nitride films the median was 0.8 too, but that range was 0.5 to 1.6, and it predicted the changes between one laboratory's films no better than assuming none. In–Zn and In–Ga–Zn oxides read 0.45 to 0.75, and no oxide of Hf or Zr could be checked. Other temperatures are nearly unchecked, and the cold values can be much lower still, as Si₃N₄'s was at 100 K.", "at_300_k_w_per_m_k": 1.05, "along_x_y_and_z_at_300_k_w_per_m_k": [1.03, 1.05, 1.05], "by_temperature_w_per_m_k": {"100 K": 0.468, "150 K": 0.694, "200 K": 0.853, "250 K": 0.965, "300 K": 1.05, "400 K": 1.16, "500 K": 1.22, "600 K": 1.26}}, "dielectric_response": {"method": "Perturbation theory in r²SCAN+rVV10 by our DFT code, on a shifted 2×2×2 mesh, with the ions' part from the harmonic modes at Γ. One soft mode can dominate that part in a cell.", "known_error": "These weren't themselves checked against measurements. In 356 oxide cells both constants were a median 2% above those of a method in VASP, whose static constant erred by about 25% against measured oxides. That one was 1.6 to 1.8 times too high for five of nine films with much La or Zr, and only 0.4 to 0.6 of the four highest measured constants, those of Nb₂O₅, SrTa₂O₆, LaLuO₃ and a bismuth borate.", "electronic_dielectric_constant": 2.93, "static_dielectric_constant": 9.9, "mean_born_charges_e": {"Al": 2.82, "Ca": 2.45, "N": -2.15, "O": -1.85, "Si": 3.12}}, "run_times": ["r²SCAN+rVV10 relaxation, perturbation theory with a field and Allen–Feldman sums in our DFT code (101 atoms): 436 s on 16 vCPUs (AMD EPYC)."]}